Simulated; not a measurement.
{"formula": "NiAl5", "space_group": "I4/mcm", "property": "relaxed structure and formation energy", "method": {"name": "r²SCAN", "program": "dft", "known_error": "On alloys and other crystals with few anions or none in our tests, it missed measured formation enthalpies by 0.05 eV per atom and volumes by 1.5% on average. Its competing phases and elements may have used any of our builds. Put on one zero, their energies agreed within 0.13 meV per atom in nine of ten, but about one magnetic run in fifty ended in another state."}, "notes": ["A learned potential took the relaxation's first steps, and DFT finished it. No distortion of lower symmetry was looked for, except any that an order of spins or orbitals brings, so the crystal may be unstable against one.", "The hull is built from a list of measured and predicted phases of these elements, in the same method. Most of those were relaxed by a learned potential and then loosely by DFT, which in a few left the potential's cell as it was.", "In our tests the cohesive energies of 22 transition metals missed by 0.4 eV per atom on average, and a compound carries its elements' errors in proportion.", "The states at the Fermi level are averaged over about 0.1 eV.", "A label such as Al1 counts that element's sites, in the structure's order.", "The formation energy is relative to ferromagnetic fcc Ni and fcc Al.", "Our list of phases has no other structure of this formula, so none was compared."], "structure": {"cell": {"a": 6.165, "c": 9.772}, "sites": [["Ni", "4a", 0, 0, 0.25], ["Al", "4c", 0, 0, 0], ["Al", "16l", 0.1544, 0.6544, 0.144]], "relaxed_in": "r²SCAN", "before_relaxation": {"source": "a calculated one from the Alexandria database", "space_group": "I4/mcm", "cell": {"a": 6.218, "c": 9.828}, "sites": [["Ni", "4a", 0, 0, 0.25], ["Al", "4c", 0, 0, 0], ["Al", "16l", 0.1539, 0.6539, 0.1434]]}}, "values": {"formation_energy_eV_per_atom": -0.249, "energy_above_hull_meV_per_atom": 26, "cohesive_energy_eV_per_atom": 4.02, "band_gap_eV": 0.0, "states_at_fermi_level_per_eV_per_atom": 0.23, "unenhanced_sommerfeld_coefficient_mJ_per_K2_per_mol_of_atoms": 0.54, "density_g_per_cm3": 3.46, "volume_Å3_per_atom": 15.47, "magnetic_order": "none", "dimensions_of_bonding": 3, "is_polar": false, "nearest_neighbours_Å": {"Ni–Al": 2.44}, "neighbours": {"Ni": "10 Al (2 at 2.44 and 8 at 2.55 Å)", "Al1": "2 Ni at 2.44 Å (180° apart) and 8 Al at 2.72 Å", "Al2": "2 Ni at 2.55 Å and 7 Al at 2.66 to 2.81 Å"}, "lowest_mixture_of_other_formulas": [{"formula": "NiAl3", "space_group": "Pnma", "share_of_atoms": 0.667, "formation_energy_eV_per_atom": -0.412, "structure_is_from": "the Materials Project"}, {"formula": "Al", "share_of_atoms": 0.333}], "energy_above_that_mixture_meV_per_atom": 26}, "notes_on_the_results": {"notes": ["The relaxed crystal is itself among the listed phases, one built by analogy with a form of NiGa₅.", "No lower state came from starting with parallel or opposed spins.", "Its electrons could fill whole bands, but these overlap the next by at least 1.13 eV."]}, "run_times": {"relaxation_and_ground_state": ["The learned potential PET-OMat, first guess at the structure, which DFT may not use (12 atoms): 8 s on 4 vCPUs (Intel Xeon).", "r²SCAN single point, 8 runs (12 atoms): from 7 s (200 k-points, light settings) to 15 s (200 k-points, spin-polarised, light settings) on 4 vCPUs (AMD EPYC), summing to 79 s.", "r²SCAN single point, 4 runs (24 atoms, spin-polarised, light settings): from 7 s (100 k-points) to 9 s (108 k-points) on 16 vCPUs (AMD EPYC), summing to 32 s.", "r²SCAN relaxation, 2 runs (12 atoms): 7 s (200 k-points, 5 steps) and 9 s (8×8×8 k-mesh, 4 steps) on 16 vCPUs (AMD EPYC).", "r²SCAN single point with band energies (12 atoms, 245 k-points, bands at 114 k-points): 7 s on 16 vCPUs (AMD EPYC).", "Together these used 20 vCPU-minutes."]}}